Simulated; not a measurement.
{"formula": "Ge4SeS3", "space_group": "P-1", "property": "a dopant's or impurity's charge states, levels and formation energy", "of": {"defect": "B on Ge's site", "site": ["Ge", "2i", 0.2426, 0.8629, 0.371]}, "series": ["Guests on Ge's site in Ge4SeS3 (P-1)", "B on Ge's site in different crystals"], "results": {"r²SCAN+rVV10": {"method": {"name": "r²SCAN+rVV10 supercell at one k-point, searched from several starting structures in PBEsol, corrected for its size, and set against HSE06's band edges, with the energies of the states that are stable or nearly so from a larger supercell of 144 atoms at four k-points", "program": "VASP 6.6.1 for the supercells and the alignment of the band edges, and our DFT code for the host's permittivities, gap in HSE06 and competing phases, with our own scripts for the search, the relaxations and the size correction", "known_error": "As it's run here, 23 levels of single acceptors were 0.20 eV from measured ones on average, or 48% of their mean depth, and mostly too deep. It gave no value for 1 more, which may be the harder ones. The tests of the method as it's run here weren't blind: the calculation, and our rules for which values count, were refined after results on those cases had been seen, though nothing was fitted to them. With earlier builds and no larger supercell, a blind test missed our pass mark on 15 acceptors, whose depths were 0.20 eV from measured ones on average (75% of the mean depth), and mostly too large. Formation energies were checked only for 8 interstitial 3d metals in Si, and were 0.43 eV (16%) from measured ones on average, and mostly too low.", "formation_energies": "They are VASP's, all raised by 0.04 eV, which is our DFT code's difference from it on single points at a charge of +1, each with its own elements. That is because VASP's PAW files here are lighter."}, "values": {"host_band_gap_in_HSE06_eV": 1.62, "stable_charges": [1, -1], "further_charges_may_be_stable": true, "transition_levels": [{"charges": "+1/-1", "above_valence_band_eV": 1.06, "below_conduction_band_eV": 0.56}], "formation_energy_with_fermi_level_at_valence_band_top_eV": {"+1": 0.65, "0": 1.8, "-1": 2.77}, "formation_energy_with_fermi_level_in_mid_gap_eV": 1.46, "growth_for_these_energies": {"favours_the_defect": "most", "chemical_potentials_from_elements_at_0_K_eV": {"B": -0.38, "Ge": 0.0}, "in_equilibrium_with": ["the phases into which the crystal would decompose, in its place", "elemental Ge", "solid GeS₂ from the Materials Project", "solid BS from our own calculations"]}, "capture_of_a_carrier": {"check_of_the_relaxation_energy": {"method": "r²SCAN+rVV10 in VASP, on its own structures, corrected for each cell's size", "in_the_first_supercell_at_one_k_point_eV": 0.76, "in_144_atoms_with_four_k_points_eV": 0.79, "doubt": "With the atoms held in the first supercell, that method's carrier may be mixed with its band, so that value isn't settled."}, "charge_before": -1, "captures": "hole", "zero_phonon_line_eV": 0.97, "relaxation_energy_eV": null, "mean_phonon_energy_meV": null, "huang_rhys_factor": null, "classical_barrier_to_nonradiative_capture_eV": null, "emission_peak_if_radiative_eV": null, "emission_width_at_300_K_eV": null}}, "bader_charges": {"method": "Bader's partition of r²SCAN+rVV10's density in our DFT code, on VASP's structures and spins, in units of e. They are usually much smaller than formal charges.", "by_the_cell's_charge": {"+1": {"guest": 1.47, "atom_that_it_replaces": 0.8, "nearest_neighbours": [{"element": "Se", "count": 1, "mean_charge": -0.63, "in_the_perfect_crystal": -0.68}, {"element": "S", "count": 2, "mean_charge": -1.04, "in_the_perfect_crystal": -0.86}]}, "−1": {"guest": 0.88, "atom_that_it_replaces": 0.8, "nearest_neighbours": [{"element": "Se", "count": 1, "mean_charge": -0.63, "in_the_perfect_crystal": -0.68}, {"element": "S", "count": 2, "mean_charge": -1.01, "in_the_perfect_crystal": -0.86}]}}}, "second_code": {"method": "Our DFT code repeated the stable states in r²SCAN+rVV10 as single points on VASP's structures and spins, with its own PAW files and its own energies of the elements. It then searched each for a lower electronic state, with the spin free and the atoms held. The structures, the band edges, any change in a larger supercell and any hydrogen-like estimate are taken from the first calculation, so those aren't checked.", "levels_above_valence_band": {"(+1/−1)": {"VASP_eV": 1.06, "dft_eV": 1.06, "difference_as_percent_of_the_gap": 0.2}}, "formation_energy_from_the_elements_in_mid_gap": {"VASP_eV": 1.04, "dft_eV": 1.08, "difference_as_percent": 3.5}, "search_by_charge": {"+1": "It found no state more than 0.05 eV lower.", "−1": "It found no state more than 0.05 eV lower."}}, "g0w0": {"method": "Our DFT code ran G₀W₀ from r²SCAN, without spin–orbit coupling, on the host's own cell, with a k-mesh of 3×3×2, and on the defect's closed shells, with the supercell's 64 sites and one k-point. A closed shell's quasiparticle gives the level with the atoms held, and our own code corrects that for the cell's size, taking its charge as a point. VASP's energy of the relaxation that follows is added where an electron leaves, and subtracted where one arrives. A level that takes several electrons at once is the mean of its steps. These levels weren't converged in the cell's size or checked against measurements, and a d or f level can depend strongly on the functional from which G₀W₀ starts.", "host's_gap_eV": 1.77, "levels": {"(+1/−1)": {"r²SCAN+rVV10's_level_as_percent_of_HSE06's_gap": 66, "G₀W₀'s_level_above_its_valence_band_eV": 1.2, "as_percent_of_its_gap": 68, "steps": [{"from_charge": 1, "to_charge": 0, "G₀W₀'s_level_with_the_atoms_held_eV": 1.62, "r²SCAN+rVV10's_relaxation_energy_eV": 0.29, "change_in_a_larger_supercell_eV": 0.02}, {"from_charge": -1, "to_charge": 0, "G₀W₀'s_level_with_the_atoms_held_eV": 0.25, "r²SCAN+rVV10's_relaxation_energy_eV": 0.76, "change_in_a_larger_supercell_eV": 0.04, "doubt": "With the atoms held in the first supercell, the carrier may be mixed with its band, so this relaxation energy isn't settled, and the level is less sure."}]}}}}, "HSE06": {"method": {"name": "HSE06 supercell at one k-point, with the atoms relaxed from where r²SCAN+rVV10 left them after a search in PBEsol, and corrected for its size, with r²SCAN+rVV10's changes of energy in a larger supercell of 144 atoms at four k-points", "program": "Our DFT code, after the semilocal runs in VASP 6.6.1, with our own scripts for the search, the relaxations and the size correction", "known_error": "As it's run here, 22 levels of single acceptors were 0.12 eV from measured ones on average, or 29% of their mean depth. It gave no value for 2 more, which may be the harder ones. The tests of the method as it's run here weren't blind: the calculation, and our rules for which values count, were refined after results on those cases had been seen, though nothing was fitted to them."}, "values": {"host_band_gap_eV": 1.64, "stable_charges": [1, -1], "transition_levels": [{"charges": "+1/-1", "above_valence_band_eV": 1.08, "below_conduction_band_eV": 0.55}]}}, "DD-RSH-CAM": {"method": {"name": "DD-RSH-CAM supercell at one k-point, with the atoms relaxed from where r²SCAN+rVV10 left them after a search in PBEsol, and corrected for its size, with r²SCAN+rVV10's changes of energy in a larger supercell of 144 atoms at four k-points", "program": "Our DFT code, after the semilocal runs in VASP 6.6.1, with our own scripts for the search, the relaxations and the size correction", "known_error": "As it's run here, 20 levels of single acceptors were 0.53 eV from measured ones on average, or 122% of their mean depth, and mostly too deep. We count that as a miss. It gave no value for 4 more, which may be the harder ones. The tests of the method as it's run here weren't blind: the calculation, and our rules for which values count, were refined after results on those cases had been seen, though nothing was fitted to them."}, "values": {"host_band_gap_eV": 1.57, "stable_charges": [1, -1], "transition_levels": [{"charges": "+1/-1", "above_valence_band_eV": 1.08, "below_conduction_band_eV": 0.49}]}}}, "agreement": "The functionals r²SCAN+rVV10, HSE06 and DD-RSH-CAM agree that this defect can turn positive (a donor level) or negative (an acceptor level), and that it is stable at a charge of +1 and −1. A level counts here however deep it is, and needn't dope the crystal. Further charges may be stable in r²SCAN+rVV10. The one level that can be compared is (+1/−1): r²SCAN+rVV10, HSE06 and DD-RSH-CAM put it 65%, 66% and 69% of the way up their gaps, and differ by 4% of the gap. These results aren't independent: the hybrids start from r²SCAN+rVV10's structures and spins, or from each other's, and try no other charge, and r²SCAN+rVV10 takes HSE06's band edges.", "formation_energy_from_the_elements_in_mid_gap": {"about": "The guest comes from its element at 0 K, and any atom that it replaces returns to its own, so no compound limits their chemical potentials. The Fermi level is in the middle of HSE06's gap, and each method has its own lowest charge there. The elements have r²SCAN's structures and magnetic orders in each method, but for weak moments and moves worth under 0.05 eV, and any change that r²SCAN found in a larger supercell is added in each. Unless it's noted otherwise, the r²SCAN and rev-vdW-DF2 values are VASP's, shifted by our DFT code's difference from it on single points in r²SCAN. The HSE06 value comes from the same code and supercells as its levels, with no dispersion forces. The rev-vdW-DF2 value comes from single points in VASP on r²SCAN's structures and spins, at each charge within 0.5 eV of the lowest in r²SCAN. HSE06's and rev-vdW-DF2's formation energies haven't been checked against measurements.", "r²SCAN+rVV10": {"program": "VASP, shifted towards our DFT code", "charge": 1, "energy_eV": 1.08}, "HSE06": {"program": "our DFT code", "charge": 1, "energy_eV": 0.95, "by_charge_with_fermi_level_at_valence_band_top_eV": {"+1": 0.13, "−1": 2.3}}, "rev-vdW-DF2": {"program": "VASP, shifted towards our DFT code", "charge": 1, "energy_eV": 1.17}, "agreement": {"on_the_sign": "they agree", "spread_eV": 0.22, "spread_as_percent_of_the_mean_size": 21}}, "explaining_quantities": {"about": "These are for the first supercell, and the charges that came out stable, except those whose energy is only an estimate. Each functional relaxes from the last one's structure, and stops once it's predicted to gain under 8 meV more (16 in r²SCAN, after its first step), so distances may be a few hundredths of an Å off its own minimum, or still the last one's. One k-point can split bonds that should be equal, by as much as 6% for a soft centre in a narrow gap, and so a splitting of that size doesn't show a real distortion. A guest's move off its site may be false too. Orbitals are Kohn–Sham ones at the supercell's one k-point, which misses the band edges, and count from that functional's own valence-band top with no correction for the cell's charge, so they aren't transition levels. The nearest atoms needn't all be bonded.", "host_band_edges_on_r²SCAN+rVV10's_structure_with_the_mean_potentials_aligned": {"r²SCAN+rVV10": {"valence_band_top_eV": 0.0, "conduction_band_bottom_eV": 1.24}, "HSE06": {"valence_band_top_eV": -0.19, "conduction_band_bottom_eV": 1.43}}, "host_static_permittivity_in_r²SCAN_principal_values": [16.8, 17.2, 20.9], "r²SCAN+rVV10": {"moments_and_shares": "within VASP's atomic spheres", "nearest_atoms_of_the_replaced_atom_Å": {"S": [2.42, 2.44], "Se": [2.54]}, "by_charge": {"+1": {"nearest_atoms_Å": {"S": [1.81, 1.81], "Se": [2.0]}, "guest_off_its_site_Å": 1.13, "largest_move_of_a_host_atom_Å": 0.47, "the_cell's_moment_μB": 0, "highest_filled_orbital": {"eV": -0.28, "percent_on_the_guest": 0}, "lowest_empty_orbital": {"eV": 1.28, "percent_on_the_guest": 12}}, "-1": {"nearest_atoms_Å": {"S": [1.88, 1.9], "Se": [2.08], "Ge": [2.34]}, "guest_off_its_site_Å": 1.56, "largest_move_of_a_host_atom_Å": 0.42, "the_cell's_moment_μB": 0, "highest_filled_orbital": {"eV": 0.0, "percent_on_the_guest": 12}, "lowest_empty_orbital": {"eV": 1.33, "percent_on_the_guest": 0}}}}, "HSE06": {"moments_and_shares": "Hirshfeld's and Voronoi's, in our DFT code", "nearest_atoms_of_the_replaced_atom_Å": {"S": [2.42, 2.43], "Se": [2.54]}, "by_charge": {"+1": {"nearest_atoms_Å": {"S": [1.8, 1.81], "Se": [2.0]}, "guest_off_its_site_Å": 1.14, "largest_move_of_a_host_atom_Å": 0.46, "the_cell's_moment_μB": 0, "highest_filled_orbital": {"eV": -0.28, "percent_on_the_guest": 0}, "lowest_empty_orbital": {"eV": 1.68, "percent_on_the_guest": 11}}, "-1": {"nearest_atoms_Å": {"S": [1.88, 1.9], "Se": [2.08], "Ge": [2.33]}, "guest_off_its_site_Å": 1.56, "largest_move_of_a_host_atom_Å": 0.42, "the_cell's_moment_μB": 0, "highest_filled_orbital": {"eV": -0.03, "percent_on_the_guest": 14}, "lowest_empty_orbital": {"eV": 1.73, "percent_on_the_guest": 0}}}}, "DD-RSH-CAM": {"moments_and_shares": "Hirshfeld's and Voronoi's, in our DFT code", "nearest_atoms_of_the_replaced_atom_Å": {"S": [2.42, 2.44], "Se": [2.54]}, "by_charge": {"+1": {"nearest_atoms_Å": {"S": [1.8, 1.81], "Se": [2.0]}, "guest_off_its_site_Å": 1.14, "largest_move_of_a_host_atom_Å": 0.47, "the_cell's_moment_μB": 0, "highest_filled_orbital": {"eV": -0.27, "percent_on_the_guest": 0}, "lowest_empty_orbital": {"eV": 1.65, "percent_on_the_guest": 9}}, "-1": {"nearest_atoms_Å": {"S": [1.88, 1.9], "Se": [2.08], "Ge": [2.34]}, "guest_off_its_site_Å": 1.57, "largest_move_of_a_host_atom_Å": 0.41, "the_cell's_moment_μB": 0, "highest_filled_orbital": {"eV": -0.02, "percent_on_the_guest": 14}, "lowest_empty_orbital": {"eV": 1.68, "percent_on_the_guest": 0}}}}}, "structure": {"host": {"relaxed_in": "r²SCAN+rVV10", "relaxed_by": "our DFT code", "cell": {"a": 5.773, "b": 5.773, "c": 11.269, "alpha": 101.96, "beta": 101.63, "gamma": 101.46}, "sites": [["Ge", "2i", 0.1141, 0.2519, 0.1172], ["Ge", "2i", 0.2436, 0.6238, 0.6297], ["Ge", "2i", 0.2426, 0.8629, 0.371], ["Ge", "2i", 0.3783, 0.2491, 0.8775], ["Se", "2i", 0.299, 0.2985, 0.3499], ["S", "2i", 0.1939, 0.2135, 0.657], ["S", "2i", 0.2077, 0.6946, 0.1495], ["S", "2i", 0.2966, 0.8087, 0.8512]], "starting_structure": "an ordered model of a disordered alloy, made by putting other elements into a structure from the Materials Project or the Crystallography Open Database and relaxing it with the learned potential PET-OMat"}, "defect_in_r²SCAN+rVV10": {"supercell_vectors_Å": [[2.353, -11.303, 0.0], [-11.546, -0.059, -0.001], [-3.515, 2.827, -10.665]], "the_16_nearest_atoms_from_the_guest_by_charge_Å": {"+1": [["S", -1.59, -0.66, 0.55], ["S", 0.99, -0.72, -1.34], ["Se", 0.34, 1.86, 0.63], ["Ge", -0.23, 2.62, -1.94], ["Ge", -2.61, -0.17, -2.1], ["Ge", -1.57, -3.12, 0.86], ["S", -2.59, 2.18, -1.49], ["Ge", 1.05, -3.2, -1.77], ["Ge", 3.46, -0.3, -1.66], ["Se", 1.56, -3.47, 0.74], ["Ge", 2.91, 2.43, 0.88], ["Ge", -2.92, 2.54, 0.95], ["S", 3.92, -0.71, 0.68], ["S", -1.3, -3.59, -1.48], ["S", 3.3, 2.09, -1.47], ["S", -0.8, 0.76, 4.03]], "-1": [["S", 1.21, -0.92, -1.1], ["S", -1.42, -0.82, 0.97], ["Se", 0.53, 1.69, 1.09], ["Ge", -1.92, -0.21, -1.32], ["Ge", -0.14, 2.05, -1.32], ["S", -2.53, 2.1, -1.0], ["Ge", -1.44, -3.27, 1.25], ["Ge", 1.3, -3.39, -1.31], ["Ge", -0.07, 0.17, -3.86], ["Ge", 3.68, -0.51, -1.24], ["Ge", -2.82, 2.44, 1.38], ["S", -1.1, -3.71, -1.08], ["Ge", 3.05, 2.32, 1.26], ["S", 3.45, 1.91, -1.08], ["Se", 1.69, -3.58, 1.2], ["S", 3.99, -0.84, 1.13]]}}}, "notes": {"on all the methods": ["Charges from +1 to −1 were calculated, in a supercell of 64 atoms whose images lie 11.5 Å apart. There, at one mean-value k-point, away from Γ, VASP relaxed 65 defect structures with PBEsol, and then, with r²SCAN+rVV10, the best at each charge that the defect held. A relaxation stops, often at its first step in the second functional, once it is predicted to gain under 4 meV more in the first or 8 meV in the second (16 after its first step), and that gain is counted. One that runs out of steps may have up to 50 meV left. The size correction (after Kumagai and Oba) uses a static permittivity of 17 to 21 by axis. Of the structures in PBEsol, 28 began from random distortions on the reported site, at charges of +1, 0 and −1, and four of these came to no usable end. Where PBEsol left other forms near the best there, the lowest few were relaxed in r²SCAN+rVV10 too. Last, four in PBEsol began from the best structure of a nearby charge. That stage found no clearly lower state that is counted. Each of three sites of Ge had its own search through the charges. The numbers here are for the site Ge3, on which the defect costs least in r²SCAN+rVV10, to within 0.05 eV, at a charge of +1. Of the four sites that Ge has, only three were calculated.", "At a charge of −1, it has 2 S at 1.89 Å and 1 Se at 2.08 Å, where Ge had 2 S at 2.42 Å and 1 Se at 2.54 Å, and lies 1.6 Å off the site. At a charge of +1, it has 2 S at 1.81 Å and 1 Se at 2.00 Å, where Ge had 2 S at 2.42 Å and 1 Se at 2.54 Å, and lies 1.1 Å off the site.", "The levels on the other sites are only for information, and are from r²SCAN+rVV10's energies in the first supercell, counted from HSE06's valence-band top. On Ge4 it costs 0.03 eV more in mid-gap, and has (+1/−1) unsettled at 1.09 eV. On Ge1 it costs 0.19 eV more in mid-gap, and has (+1/−1) unsettled at 1.08 eV. So a lower state on another site may have been missed.", "Only the nearest neighbours are listed, so longer bonds may be left out.", "An element's sites are numbered in the order in which the structure lists them.", "Every value leaves out spin–orbit coupling, which in r²SCAN+rVV10 hardly changes the host's gap.", "The host was relaxed with its symmetry kept. On a coarser k-mesh that both codes took, VASP's gap with the supercell's PAW files differs from our DFT code's in HSE06 by +0.005 eV (+0.3%), and in DD-RSH-CAM by +0.045 eV (+2.9%). The conduction-band bottom is set by our DFT code's gap, so depths below it from VASP's cells would change by as much against VASP's own.", "DD-RSH-CAM's share of exact exchange comes from the electronic permittivity in r²SCAN, and wasn't made self-consistent. Fitted to the screening in the random-phase approximation on r²SCAN's bands, its inverse range is 1.26 Å⁻¹.", "The search can still miss a lower structure. In 91 settled defects of a random sample, twelve further random starting structures at each charge that they held lowered the least energy at some Fermi level by over 0.1 eV in 11, in r²SCAN's first supercell. The median of those falls was 0.4 eV (17% of the gap), and the largest 1.9 eV. Counting unstable charges too, 27 of 424 states fell by over 0.1 eV. This record's values include no such further random structures.", "To scale any error here, 0.1 eV is 6.2% of this crystal's gap in HSE06. The tests and other runs of ours that the methods' notes cite mostly used earlier builds of the programs."], "on r²SCAN+rVV10": ["Aligned by the mean electrostatic potential, HSE06's valence-band top lies 0.19 eV below r²SCAN+rVV10's, and its conduction-band bottom 0.19 eV above r²SCAN+rVV10's, whose gap is 1.24 eV with the supercell's settings. Unless it is said below, a deep level stays put while those edges move, so its depth changes by that edge's shift.", "With r²SCAN+rVV10, VASP also relaxed the states that are stable or nearly so in a larger supercell, of 144 atoms whose images lie 15.3 Å apart, and corrected them likewise. That changed their energies by −0.02 eV at +1, 0.00 eV at 0 and +0.04 eV at −1. In that cell they and the perfect crystal were last relaxed with four k-points in place of one, which by itself changed their energies by up to 0.04 eV. The results include those changes, while the structures and the relaxation that follows a capture are the first cell's. Any other charge takes the change of the nearest one that was repeated. Counting from the valence-band top, the first cell alone gave (+1/−1) at 1.03 eV.", "The level (+1/−1) takes more than one electron at once, but there the charge 0 lies 0.09 eV higher, so near that a negative U isn't shown.", "These energies put the crystal 27 meV per atom above its competing phases of other formulas, which is within the functional's error, so it is taken as level with them, which narrows the chemical potentials' range or fixes them.", "At a charge of −1 the defect can capture a hole from the valence-band top, which frees 0.97 eV. The atoms then move, by 6.4 amu^½ Å in mass-weighted distance. Any error in HSE06's gap passes into these energies. This capture is at the level (0/−1), 0.97 eV above the valence-band top and 0.64 eV below the conduction-band bottom. That isn't among the levels above, since the state at a charge of 0 misses being stable by 0.09 eV where it comes nearest. In that state, with one unpaired electron and 39% of the atoms' spin on one B, it has 2 S at 1.83 Å and 1 Se at 2.00 Å, where Ge had 2 S at 2.42 Å and 1 Se at 2.54 Å, and lies 1.2 Å off the site. With the atoms held, the captured hole's level lies near its band as the supercell's own run has that, which needn't be at the edge from which these energies count. So it may be mixed with that band's states, which would weaken the forces, and the relaxation energy, the phonons' energy, the Huang–Rhys factor, the barrier and any emission aren't settled. In our tests of an earlier version of this method in GaN, emission peaks were 0.15 to 0.9 eV too low, or 4 to 26% of its gap.", "The chemical potentials rest on energies at 0 K in r²SCAN+rVV10, by our DFT code, of the elements, the host and any competing phases, each relaxed within its symmetry and searched for lower magnetic states in small cells. Those phases were picked from lists of known and predicted crystals by earlier calculations and learned potentials' estimates, so one may have been missed. Unmeasured cells that seem to be only the host with a little of the guest weren't counted.", "The potentials depend on a compound of which our lists have no measured structure. If it isn't really so stable, the defect would usually cost less."], "on HSE06": ["Our DFT code then relaxed the perfect cell and three of the defect's structures in HSE06, on the same lattice but without dispersion forces. The perfect cell's atoms moved by up to 0.02 Å, which gained 0.02 eV, and the defect's structures were given the same moves beforehand. The valence-band top and the gap of 1.64 eV are HSE06's by our DFT code for the crystal's own cell, whose atoms were relaxed likewise, but on a k-mesh and with its symmetry kept. That widened the gap by 0.02 eV.", "At each structure's end our DFT code searched for a lower electronic state, with the net spin free. The atoms were held in that search, so it can miss a state that is lower only once they have moved. For the states that count it found none more than 0.03 eV lower.", "With r²SCAN+rVV10, VASP also relaxed the states that are stable or nearly so in a larger supercell, of 144 atoms whose images lie 15.3 Å apart, and corrected them likewise. That changed their energies by −0.02 eV at +1, 0.00 eV at 0 and +0.04 eV at −1. In that cell they and the perfect crystal were last relaxed with four k-points in place of one, which by itself changed their energies by up to 0.04 eV. HSE06 wasn't run in that cell, and its energies at those charges are given the same changes. Any other charge takes the change of the nearest one that was repeated.", "As the Fermi level rises through the gap, the defect's charge goes from +1 to −1. (+1/−1) lies 1.08 eV above the valence-band top and 0.55 eV below the conduction-band bottom. It takes more than one electron at once (negative U), and there the charge 0 lies 0.18 eV higher.", "Counting from the valence-band top, the study from r²SCAN+rVV10's energies, in HSE06's gap of 1.62 eV on r²SCAN's structure, has (+1/−1) at 1.06 eV.", "The defect's own relaxation in HSE06 gained 0.01 eV at +1, 0.02 eV at 0 and 0.02 eV at −1.", "The following capture's numbers are only for information, and aren't settled, since one of its two states isn't counted as stable. At a charge of −1 the defect can capture a hole from the valence-band top, which frees 0.90 eV. The atoms then move, by 6.2 amu^½ Å in mass-weighted distance, and give 0.76 eV to phonons, so the emission peaks at 0.14 eV. Of that relaxation, 0.05 eV is the correction for the cell's size, mostly for the ions' polarisation beyond it. The motion and its forces are only those within the cell. By the forces that set off that motion, the phonons' mean energy is 27 meV, and so the Huang–Rhys factor is 28. That makes the band 0.34 eV wide at half its height in the cold, and 0.49 eV at 300 K. The two states' parabolas cross 0.01 eV up, which is the classical barrier to capture without light. Any error in HSE06's gap passes into these energies. This capture is at the level (0/−1), 0.90 eV above the valence-band top and 0.74 eV below the conduction-band bottom. That isn't among the levels above, since the state at a charge of 0 misses being stable by 0.18 eV where it comes nearest. In that state, with one unpaired electron, it has 2 S at 1.83 Å and 1 Se at 2.00 Å, where Ge had 2 S at 2.42 Å and 1 Se at 2.54 Å, and lies 1.2 Å off the site."], "on DD-RSH-CAM": ["Our DFT code then relaxed the perfect cell and three of the defect's structures in DD-RSH-CAM, on the same lattice but without dispersion forces. The perfect cell's atoms moved by up to 0.01 Å, which gained 0.01 eV, and the defect's structures were given the same moves beforehand. The valence-band top and the gap of 1.57 eV are DD-RSH-CAM's by our DFT code for the crystal's own cell, whose atoms were relaxed likewise, but on a k-mesh and with its symmetry kept. That widened the gap by 0.01 eV. DD-RSH-CAM's share of exact exchange falls from 100% at short range to 9% at long range, which is the inverse of the crystal's electronic permittivity, and is half way between at 0.4 Å.", "At each structure's end our DFT code searched for a lower electronic state, with the net spin free. The atoms were held in that search, so it can miss a state that is lower only once they have moved. For the states that count it found none more than 0.03 eV lower.", "With r²SCAN+rVV10, VASP also relaxed the states that are stable or nearly so in a larger supercell, of 144 atoms whose images lie 15.3 Å apart, and corrected them likewise. That changed their energies by −0.02 eV at +1, 0.00 eV at 0 and +0.04 eV at −1. In that cell they and the perfect crystal were last relaxed with four k-points in place of one, which by itself changed their energies by up to 0.04 eV. DD-RSH-CAM wasn't run in that cell, and its energies at those charges are given the same changes. Any other charge takes the change of the nearest one that was repeated.", "As the Fermi level rises through the gap, the defect's charge goes from +1 to −1. (+1/−1) lies 1.08 eV above the valence-band top and 0.49 eV below the conduction-band bottom. It takes more than one electron at once (negative U), and there the charge 0 lies 0.16 eV higher.", "Counting from the valence-band top, the study from r²SCAN+rVV10's energies, in HSE06's gap of 1.6 eV, has (+1/−1) at 1.06 eV. That puts (+1/−1) 0.56 eV below HSE06's conduction-band bottom.", "The defect's own relaxation in DD-RSH-CAM gained 0.01 eV at +1, 0.02 eV at 0 and 0.02 eV at −1.", "The following capture's numbers are only for information, and aren't settled, since one of its two states isn't counted as stable. At a charge of −1 the defect can capture a hole from the valence-band top, which frees 0.92 eV. The atoms then move, by 6.2 amu^½ Å in mass-weighted distance, and give 0.73 eV to phonons, so the emission peaks at 0.19 eV. Of that relaxation, 0.05 eV is the correction for the cell's size, mostly for the ions' polarisation beyond it. The motion and its forces are only those within the cell. By the forces that set off that motion, the phonons' mean energy is 26 meV, and so the Huang–Rhys factor is 28. That makes the band 0.32 eV wide at half its height in the cold, and 0.48 eV at 300 K. The two states' parabolas cross 0.01 eV up, which is the classical barrier to capture without light. Any error in DD-RSH-CAM's gap passes into these energies. This capture is at the level (0/−1), 0.92 eV above the valence-band top and 0.65 eV below the conduction-band bottom. That isn't among the levels above, since the state at a charge of 0 misses being stable by 0.16 eV where it comes nearest. In that state, with one unpaired electron, it has 2 S at 1.83 Å and 1 Se at 2.00 Å, where Ge had 2 S at 2.42 Å and 1 Se at 2.54 Å, and lies 1.2 Å off the site."]}, "run_times": ["HSE06 single point, with a search for lower states, in our DFT code, 2 runs (64 atoms): 268 to 512 s each on 8 vCPUs (AMD EPYC, Intel Xeon).", "HSE06 relaxation, with a search for lower states, in our DFT code, 4 runs (64 atoms): 268 to 1,218 s each on 8 vCPUs (Intel Xeon).", "HSE06 band edges of the host in our DFT code, 2 runs (16 atoms): 18 to 26 s each on 16 vCPUs (AMD EPYC).", "HSE06 relaxation of the host's own cell in our DFT code (16 atoms): 64 s on 8 vCPUs (Intel Xeon).", "DD-RSH-CAM single point, with a search for lower states, in our DFT code, 2 runs (64 atoms): 270 to 700 s each on 8 vCPUs (AMD EPYC, Intel Xeon).", "DD-RSH-CAM relaxation, with a search for lower states, in our DFT code, 4 runs (64 atoms): 490 to 1,612 s each on 8 vCPUs (Intel Xeon).", "DD-RSH-CAM band edges of the host in our DFT code, 2 runs (16 atoms): 22 to 32 s each on 16 vCPUs (AMD EPYC).", "DD-RSH-CAM relaxation of the host's own cell in our DFT code (16 atoms): 215 s on 8 vCPUs (Intel Xeon).", "HSE06 single point of a reference in our DFT code, 2 runs (2 to 12 atoms): 16 to 18 s each on 8 vCPUs (AMD EPYC).", "r²SCAN+rVV10 single point, with a search for lower states, in our DFT code, 3 runs (64 atoms): 45 to 121 s each on 8 vCPUs (AMD EPYC, Intel Xeon).", "r²SCAN+rVV10 single point of a reference in our DFT code, 2 runs (2 to 12 atoms): 3 s each on 8 vCPUs (AMD EPYC).", "G₀W₀ of the host in our DFT code (16 atoms): 107 s on 16 vCPUs (Intel Xeon).", "G₀W₀ of a doped supercell in our DFT code, 2 runs (64 atoms): 154 to 235 s each on 16 vCPUs (Intel Xeon)."]}